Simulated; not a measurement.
{"formula": "Ba2PbTeO6", "space_group": "C2/m", "property": "spin–orbit splittings at the band edges", "method": {"name": "r²SCAN with spin–orbit coupling", "program": "dft", "known_error": "In our tests on 11 semiconductors with no atom heavier than tellurium, r²SCAN's split-off energies were typically 5% under the measured ones (in Carrier and Wei, arXiv:cond-mat/0403409), while its gaps are usually too narrow, and its spin splittings have had only one test against measurement (Sakano et al., arXiv:1205.3005)."}, "notes": ["The bands, and so the gap, were made self-consistent with spin–orbit coupling, with no atom moved.", "The crystal has an inversion, which with time reversal keeps every level twofold, so no band's spins are split.", "Coordinates of k are in the reciprocal axes of the conventional cell.", "The remaining notes are on the crystal's structure and ground state.", "The gap in r²SCAN is typically 20 to 30% too narrow, by our tests.", "With spin–orbit coupling a gap in r²SCAN is usually too narrow, so it needn't be nearer the real one than the gap without."], "structure": {"cell": {"a": 10.538, "b": 6.073, "c": 6.198, "beta": 125.02}, "sites": [["Ba", "4i", 0.2474, 0, 0.7419], ["Pb", "2a", 0, 0, 0], ["Te", "2d", 0, 0.5, 0.5], ["O", "4i", 0.2816, 0, 0.2103], ["O", "8j", 0.0398, 0.2745, 0.3235]], "relaxed_in": "r²SCAN", "starting_structure": "a calculated one, made by putting other elements into a structure from the Materials Project or the Crystallography Open Database and relaxing it with the learned potential PET-OMat"}, "values": {"r²SCAN_gap_without_the_coupling_eV": 2.38, "r²SCAN_gap_with_the_coupling_eV": 2.23, "valence_top_at": "zone-boundary point k = (0.5, 0.5, −0.5)", "conduction_bottom_at": "zone-boundary point k = (0, 0, 0.5)", "valence_spin_splitting_meV": 0, "valence_spin_splitting_coefficient_α_eV_Å": 0, "conduction_spin_splitting_meV": 0, "conduction_spin_splitting_coefficient_α_eV_Å": 0}, "ground_state": {"method": "r²SCAN", "program": "dft", "energy_above_hull_meV_per_atom": 0, "magnetic_order": "none"}, "notes_on_the_results": {"notes": ["Without the coupling, neither edge is a threefold level that lies clear of the other bands, so no split-off energy is given.", "The remaining notes are on the crystal's structure and ground state.", "An estimate puts this formula's other structure higher. It rests on a stored DFT result in the DFT code's r²SCAN+rVV10, shifted by a fit to the scale of the DFT code's r²SCAN. Only the shift depends on a structure that a learned potential relaxed."]}, "run_times": {"this_property": ["r²SCAN+SOC single point with band energies (10 atoms, 60 k-points, with a search for the band edges over many further k-points): 22 s on 16 vCPUs (Intel Xeon)."]}}